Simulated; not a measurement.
{"formula": "BaNiF4", "space_group": "Cmc2_1", "property": "dielectric response", "method": {"name": "r²SCAN+U (U = 2.4 eV on Ni) finite displacements for the vibrations and the Born charges, by forces and Berry phases, and HSE06 perturbation theory for the electronic permittivity, at 0 K, in its magnetic order and averaged over that order's domains", "program": "dft", "known_error": "In our tests of this method on magnetic insulators in which HSE06 gave a value, most of them with a U, the electronic permittivity was typically 5% from the measured one (12 crystals, whose mean errors reached 10%), and the static one typically 7% (15, many measured at room temperature, whose mean errors reached 21%)."}, "notes": ["Perturbation theory here doesn't take r²SCAN with spin, so the electronic permittivity is HSE06's, on the same structure.", "The indices and the reflectance, at normal incidence, hold well below the gap and above the vibrations, and the polarisability is by Clausius and Mossotti's relation. A single permittivity is a mean over directions, and the single index and the reflectance follow from the mean electronic permittivity. The principal indices are listed lowest first, and the birefringence is their spread.", "Tensors have x along a and y in the plane of a and b, and a Born tensor is that of the atom at its site's listed position, with a row for each direction of the field. An element's sites are numbered in the structure's order.", "The listed frequencies are harmonic, at Γ and transverse, with each degenerate set given once. Stability away from Γ wasn't calculated.", "The static permittivity is for a cell that keeps its shape, so it leaves out any part from a piezoelectric strain.", "The remaining notes are on the crystal's structure and ground state.", "In our tests on five chlorides and bromides, the gap in r²SCAN with a U was up to 1.5 eV too narrow. We have tested no fluoride, whose gap may be several eV too narrow.", "r²SCAN+U can choose the wrong magnetic order, or give one to a crystal that really has none."], "values": {"static_permittivity": 9.93, "electronic_permittivity": 2.39, "ionic_permittivity": 7.55, "refractive_index": 1.55, "principal_refractive_indices": [1.523, 1.549, 1.563], "birefringence": 0.04, "reflectance_below_the_gap": 0.046, "electronic_polarisability_Å3_per_formula_unit": 6.61, "static_permittivity_tensor": [[7.72, 0, 0], [0, 14.1, 0], [0, 0, 8.03]], "electronic_permittivity_tensor": [[2.44, 0, 0], [0, 2.32, 0], [0, 0, 2.4]], "born_charges_e": [{"site": "Ba", "mean": 2.67, "tensor": [[2.86, 0, 0], [0, 2.46, 0.21], [0, 0.17, 2.68]]}, {"site": "Ni", "mean": 2.1, "tensor": [[2.12, 0, 0], [0, 2.01, -0.05], [0, -0.04, 2.19]]}, {"site": "F1", "mean": -1.19, "tensor": [[-1.74, 0, 0], [0, -0.8, -0.08], [0, -0.07, -1.02]]}, {"site": "F2", "mean": -1.22, "tensor": [[-1.1, 0, 0], [0, -1.38, -0.05], [0, -0.06, -1.19]]}, {"site": "F3", "mean": -1.21, "tensor": [[-1.22, 0, 0], [0, -1.02, -0.14], [0, -0.12, -1.4]]}, {"site": "F4", "mean": -1.15, "tensor": [[-0.92, 0, 0], [0, -1.27, -0.33], [0, -0.36, -1.27]]}], "infrared_active_frequencies_cm-1": [53, 77, 96, 100, 119, 146, 156, 170, 187, 198, 201, 203, 230, 230, 249, 257, 261, 268, 297, 326, 342, 349, 404, 430, 454, 462, 503], "permittivity_that_each_adds": [2.79, 0.45, 0.09, 0.54, 0.36, 0.53, 0.07, 0.24, 0.01, 0.02, 0.0, 0.01, 0.04, 1.09, 0.18, 0.04, 0.13, 0.15, 0.18, 0.09, 0.13, 0.06, 0.09, 0.07, 0.11, 0.03, 0.03], "other_optical_frequencies_cm-1": [81, 143, 202, 212, 268, 333], "highest_polar_longitudinal_frequency_cm-1": 524}, "structure": {"cell": {"a": 4.171, "b": 14.468, "c": 5.801}, "sites": [["Ba", "4a", 0, 0.1453, 0], ["Ni", "4a", 0, 0.4117, 0.0376], ["F", "4a", 0, 0.0803, 0.542], ["F", "4a", 0, 0.3014, 0.2375], ["F", "4a", 0, 0.3318, 0.7663], ["F", "4a", 0, 0.4739, 0.3517]], "relaxed_in": "r²SCAN+U (U = 2.4 eV on Ni)", "starting_structure": "a measured one from the Crystallography Open Database"}, "ground_state": {"method": "r²SCAN+U", "program": "dft", "energy_above_hull_meV_per_atom": 2, "magnetic_order": "antiferromagnetic"}, "notes_on_the_results": {"notes": ["Of the 7.55 that the ions add to the mean permittivity, 2.79 comes from the vibration at 53 cm⁻¹ (kinetic energy 61% Ba and 29% F) and 1.09 from that at 230 cm⁻¹ (68% F and 29% Ni). The polar vibrations' mean frequency, weighted by what each adds and taken over inverse squares, is 78 cm⁻¹.", "The lowest optical vibration's kinetic energy is 61% Ba and 29% F, and the highest one's 95% F.", "For comparison, the crystal was relaxed again and calculated wholly in PBEsol, with a U of 6.2 eV on Ni. Its volume there is 0.7% smaller. That gives a mean electronic permittivity of 2.60 and a static one of 11.4, with the lowest vibration at 47 cm⁻¹. That relaxation, and any run in PBEsol with phonons or Berry phases, count in this record's times, but not in its values."]}, "run_times": {"this_property": ["r²SCAN+U finite-difference Γ-point phonons with their ground state (24 atoms, 24 k-points, spin-polarised): 71 min on 16 vCPUs (Intel Xeon).", "r²SCAN+U single point with Berry-phase polarisation, 37 runs (24 atoms, 36 k-points, spin-polarised): 65 s to 6.5 min each on 16 vCPUs, summing to 80 min.", "HSE06 single point (24 atoms, 8 k-points, spin-polarised): 28 s on 16 vCPUs (AMD EPYC).", "HSE06 DFPT permittivity and Born charges with their ground state (24 atoms, 8 k-points, spin-polarised): 13 min on 16 vCPUs (AMD EPYC).", "PBEsol+U single point (24 atoms, 24 k-points, spin-polarised): 18 s on 4 vCPUs (AMD EPYC).", "PBEsol+U single point (24 atoms, 120 k-points, spin-polarised): 31 s on 16 vCPUs (Intel Xeon).", "PBEsol+U relaxation (24 atoms, 24 k-points, spin-polarised, 5 steps): 10 s on 16 vCPUs (Intel Xeon).", "PBEsol+U single point with band energies, 2 runs (24 atoms, 120 k-points, spin-polarised): 31 s (bands at 21 k-points) and 41 s (bands at 84 k-points) on 16 vCPUs (AMD EPYC).", "PBEsol+U DFPT Γ-point phonons, permittivity and Born charges with their ground state (24 atoms, 24 k-points, spin-polarised): 44 min on 16 vCPUs (AMD EPYC).", "Together these used 56 vCPU-hours."]}}